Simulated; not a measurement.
{"formula": "Tl2SnS2", "space_group": "P2_1/c", "property": "orbital make-up of the electronic states", "method": {"name": "r²SCAN+rVV10, with Löwdin's projections of the states", "program": "our DFT code", "known_error": "In our tests on 61 crystals, our DFT code and VASP agreed within 0.05 eV on a centre and 1 point on a share nine times in ten, but another choice of orbitals often changes a share by 10 to 60% of itself, and typically moves a centre by 0.1 eV, or by 0.3 for an early metal's d and 0.7 for a metal's p."}, "notes": ["Our DFT code projects the states on free atoms' orbitals, made orthogonal by Löwdin's method, and our own script averages over energy, so counts and shares are approximate.", "A shell's centre is the mean energy of the middle 80% of its filled states, over all its element's atoms, and its marks are the means around their 10% and 90% points. Its count includes its share of the bonds, so a formally empty shell has one too.", "Energies are from the valence-band top, and states are counted down to −17 eV. A shell may have gaps between its marks, so its centre is a mean and needn't be a level. Weight in a distant band can pull a mark far out, and the centre too.", "The shares of the highest filled and the lowest empty state are means over any states that are degenerate with them. Those within 0.3 eV can differ, since a flatter band nearby can outweigh that state.", "The rest of the states lies in shells that aren't named, such as most elements' outer s, or in no orbital, as between the atoms.", "These states are calculated without spin–orbit coupling, which would split Sn 5p and Tl 6p.", "The remaining notes are on the crystal's structure and ground state.", "Without spin–orbit coupling, a narrow gap in r²SCAN+rVV10 of a compound of Sb, Te, Hg or Tl can be too wide as well as too narrow."], "values": {"filled_shells": {"Tl 6s": {"electrons_per_atom": 1.8, "centre_eV": -5.08, "lower_mark_eV": -7.0, "upper_mark_eV": -1.4}, "Tl 6p": {"electrons_per_atom": 1.1, "centre_eV": null, "lower_mark_eV": null, "upper_mark_eV": -1.4}, "Sn 5s": {"electrons_per_atom": 1.6, "centre_eV": -6.08, "lower_mark_eV": -10.5, "upper_mark_eV": -1.0}, "Sn 5p": {"electrons_per_atom": 1.8, "centre_eV": null, "lower_mark_eV": null, "upper_mark_eV": -1.2}, "S 3p": {"electrons_per_atom": 4.6, "centre_eV": -2.95, "lower_mark_eV": -6.4, "upper_mark_eV": -1.2}}, "shares_within_0.3_eV_of_the_valence_band_top_percent": {"S 3p": 50, "Sn 5s": 15, "Tl 6s": 14, "Sn 5p": 12, "Tl 6p": 6, "the rest": 3}, "shares_within_0.3_eV_of_the_conduction_band_bottom_percent": {"Tl 6p": 43, "Sn 5p": 25, "S 3p": 9, "Tl 6s": 7, "Sn 5s": 2, "the rest": 14}, "shares_of_the_highest_filled_state_percent": {"S 3p": 51, "Tl 6s": 16, "Sn 5s": 15, "Sn 5p": 10, "Tl 6p": 5, "the rest": 3}, "shares_of_the_lowest_empty_state_percent": {"Tl 6p": 38, "Sn 5p": 29, "Tl 6s": 9, "S 3p": 7, "Sn 5s": 2, "the rest": 15}}, "structure": {"cell": {"a": 10.498, "b": 7.45, "c": 7.58, "beta": 110.71}, "sites": [["Tl", "4e", 0.0427, 0.2243, 0.0903], ["Tl", "4e", 0.3082, 0.5678, 0.9485], ["Sn", "4e", 0.336, 0.099, 0.9891], ["S", "4e", 0.1581, 0.5983, 0.226], ["S", "4e", 0.4918, 0.6544, 0.6767]], "relaxed_in": "r²SCAN+rVV10", "starting_structure": "a calculated one from the Alexandria database"}, "ground_state": {"method": "r²SCAN+rVV10", "program": "our DFT code", "energy_above_hull_meV_per_atom": 28, "magnetic_order": "none"}, "notes_on_the_results": {"notes": ["Part of Tl 6p lies far down, among the s bands, which pull its lower mark down to −12.9 eV, and can pull its centre too, which comes out at −4.54 eV, so neither is given as a value.", "Part of Sn 5p lies far down, among the s bands, which pull its lower mark down to −12.9 eV, and can pull its centre too, which comes out at −4.55 eV, so neither is given as a value."]}, "run_times": {"this_property": ["Our DFT code, r²SCAN+rVV10 single point with density of states (20 atoms, 48 k-points, 384-point k-mesh for the density of states): 38 s on 16 vCPUs (AMD EPYC)."]}}